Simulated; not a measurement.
{"series": "Ions by the loss of Br from MBr4, in the gas", "what_changes": "the central atom, M", "about": "These values are gathered from the members' own records, and the series may have further members that aren't given here. A pair of members is compared in the methods that have both. The methods disagree on it if two put it in opposite orders, each by more than any stated margin, and it's otherwise too close to tell if one is within that margin. Signs are counted likewise. A percentage is null where the mean size is within the margin. Agreement between methods doesn't show that they're right.", "quantities": [{"quantity": "the threshold at 0 K of dissociative attachment, with the electron on what is lost, in eV", "methods_and_checks": ["A threshold is the least energy that an electron has to bring for the parts at rest, with no barrier or resonance calculated, and a negative one means that the step gives out energy. Single points in PySCF, in a triple-zeta basis with diffuse functions (quadruple zeta for CCSD(T)), on ωB97X-D3(BJ) structures, with a shared spin–orbit shift and, unless the value is vertical, zero-point energy. A member may never have been made. Each ion has the lowest form that any start reached. Other isomers weren't searched for, and may lie lower. Thresholds of attachment aren't checked against measurements."], "members": [{"member": "e⁻ + TiBr4 → TiBr3 + Br⁻", "note": "ωB97M-V is 0.48 eV from CCSD(T) for this value, so the main value is unsure. CCSD(T) is unsure, since its triples move it by 0.75 eV for this value.", "ωB97M-V": -0.39, "PBE0-D3(BJ)": -0.11, "r²SCAN-D4": 0.19, "B2GP-PLYP-D3(BJ)": 0.31, "CCSD(T)": 0.09}, {"member": "e⁻ + ZrBr4 → ZrBr3 + Br⁻", "ωB97M-V": 0.83, "PBE0-D3(BJ)": 0.93, "r²SCAN-D4": 0.95, "B2GP-PLYP-D3(BJ)": 1.09, "CCSD(T)": 0.93}, {"member": "e⁻ + HfBr4 → HfBr3 + Br⁻", "ωB97M-V": 1.2, "PBE0-D3(BJ)": 1.25, "r²SCAN-D4": 1.24, "B2GP-PLYP-D3(BJ)": 1.39, "CCSD(T)": 1.24}, {"member": "e⁻ + VBr4 → VBr3 + Br⁻", "note": "ωB97M-V is 0.51 eV from CCSD(T) for this value, so the main value is unsure. CCSD(T) is unsure, since its triples move it by 0.90 eV for this value. Its own record has more doubts.", "ωB97M-V": -1.12, "PBE0-D3(BJ)": -0.83, "r²SCAN-D4": -0.45, "B2GP-PLYP-D3(BJ)": -0.18, "CCSD(T)": -0.61}, {"member": "e⁻ + NbBr4 → NbBr3 + Br⁻", "ωB97M-V": 0.09, "PBE0-D3(BJ)": 0.26, "r²SCAN-D4": 0.32, "B2GP-PLYP-D3(BJ)": 0.43, "CCSD(T)": 0.21}, {"member": "e⁻ + TaBr4 → TaBr3 + Br⁻", "note": "The singlet of TaBr3 lies too close to its triplet to be sure of its spin.", "ωB97M-V": 0.49, "PBE0-D3(BJ)": 0.58, "r²SCAN-D4": 0.59, "B2GP-PLYP-D3(BJ)": 0.75, "CCSD(T)": 0.51}, {"member": "e⁻ + CrBr4 → CrBr3 + Br⁻", "note": "ωB97M-V is 0.41 eV from CCSD(T) for this value, so the main value is unsure. CCSD(T) is unsure, since its triples move it by 0.79 eV for this value. Its own record has more doubts.", "ωB97M-V": -1.63, "PBE0-D3(BJ)": -1.39, "r²SCAN-D4": -0.91, "B2GP-PLYP-D3(BJ)": -0.89, "CCSD(T)": -1.22}, {"member": "e⁻ + MoBr4 → MoBr3 + Br⁻", "ωB97M-V": -0.58, "PBE0-D3(BJ)": -0.37, "r²SCAN-D4": -0.2, "B2GP-PLYP-D3(BJ)": -0.17, "CCSD(T)": -0.45}, {"member": "e⁻ + WBr4 → WBr3 + Br⁻", "ωB97M-V": -0.09, "PBE0-D3(BJ)": 0.05, "r²SCAN-D4": 0.16, "B2GP-PLYP-D3(BJ)": 0.23, "CCSD(T)": -0.07}, {"member": "e⁻ + ReBr4 → ReBr3 + Br⁻", "ωB97M-V": -0.69, "PBE0-D3(BJ)": -0.51, "r²SCAN-D4": -0.39, "B2GP-PLYP-D3(BJ)": -0.32, "CCSD(T)": -0.67}, {"member": "e⁻ + RuBr4 → RuBr3 + Br⁻", "ωB97M-V": -1.35, "PBE0-D3(BJ)": -1.21, "r²SCAN-D4": -1.09, "B2GP-PLYP-D3(BJ)": -0.8, "CCSD(T)": -1.23}, {"member": "e⁻ + OsBr4 → OsBr3 + Br⁻", "note": "The methods disagree on the spin of OsBr4: the quintet is lower in PBE0-D3(BJ) and r²SCAN-D4, by up to 0.02 eV. The relaxed OsBr4 is taken as the singlet in every method.", "ωB97M-V": -0.86, "PBE0-D3(BJ)": -0.63, "r²SCAN-D4": -0.58, "B2GP-PLYP-D3(BJ)": -0.42, "CCSD(T)": -0.77}, {"member": "e⁻ + RhBr4 → RhBr3 + Br⁻", "note": "The methods disagree on the spin of RhBr3: the triplet is lower in PBE0-D3(BJ) and r²SCAN-D4, by up to 0.19 eV. The relaxed RhBr3 is taken as the singlet in every method. The methods disagree on the spin of RhBr3: the quintet is lower in r²SCAN-D4, by up to 0.06 eV. The relaxed RhBr3 is taken as the singlet in every method.", "ωB97M-V": -1.85, "PBE0-D3(BJ)": -1.47, "r²SCAN-D4": -1.2, "B2GP-PLYP-D3(BJ)": -1.44, "CCSD(T)": -1.64}, {"member": "e⁻ + IrBr4 → IrBr3 + Br⁻", "note": "The methods disagree on the spin of IrBr4: the quartet is lower in r²SCAN-D4, by up to 0.08 eV. The relaxed IrBr4 is taken as the doublet in every method.", "ωB97M-V": -1.56, "PBE0-D3(BJ)": -1.33, "r²SCAN-D4": -1.24, "B2GP-PLYP-D3(BJ)": -1.2, "CCSD(T)": -1.51}, {"member": "e⁻ + PtBr4 → PtBr3 + Br⁻", "note": "The singlet of PtBr4 lies too close to its triplet to be sure of its spin.", "ωB97M-V": -2.01, "PBE0-D3(BJ)": -1.6, "r²SCAN-D4": -1.41, "B2GP-PLYP-D3(BJ)": -1.48, "CCSD(T)": -1.85}, {"member": "e⁻ + SiBr4 → SiBr3 + Br⁻", "ωB97M-V": 0.52, "PBE0-D3(BJ)": 0.42, "r²SCAN-D4": 0.32, "B2GP-PLYP-D3(BJ)": 0.48, "CCSD(T)": 0.48}, {"member": "e⁻ + GeBr4 → GeBr3 + Br⁻", "ωB97M-V": -0.26, "PBE0-D3(BJ)": -0.24, "r²SCAN-D4": -0.34, "B2GP-PLYP-D3(BJ)": -0.17, "CCSD(T)": -0.17}, {"member": "e⁻ + SnBr4 → SnBr3 + Br⁻", "ωB97M-V": -0.35, "PBE0-D3(BJ)": -0.36, "r²SCAN-D4": -0.44, "B2GP-PLYP-D3(BJ)": -0.31, "CCSD(T)": -0.29}, {"member": "e⁻ + SeBr4 → SeBr3 + Br⁻", "ωB97M-V": -2.14, "PBE0-D3(BJ)": -2.0, "r²SCAN-D4": -2.05, "B2GP-PLYP-D3(BJ)": -1.99, "CCSD(T)": -2.06}, {"member": "e⁻ + TeBr4 → TeBr3 + Br⁻", "ωB97M-V": -1.52, "PBE0-D3(BJ)": -1.42, "r²SCAN-D4": -1.48, "B2GP-PLYP-D3(BJ)": -1.41, "CCSD(T)": -1.46}], "agreement": {"margin": 0.05, "all methods": {"on_each_member's_sign": {"agree": 18, "disagree": 2}, "on_each_pair's_order": {"agree": 168, "disagree": 12, "too_close_to_tell": 10}}, "PBE0-D3(BJ) against ωB97M-V": {"on_each_member's_sign": {"agree": 19, "disagree": 0, "too_close_to_tell": 1}, "on_each_pair's_order": {"agree": 183, "disagree": 1, "too_close_to_tell": 6}, "mean_difference": 0.165, "mean_absolute_difference_as_percent_of_the_mean_size": 18.0, "mean_absolute_difference_in_changes_between_members_as_percent_of_their_mean_size": 12.6}, "r²SCAN-D4 against ωB97M-V": {"on_each_member's_sign": {"agree": 18, "disagree": 2}, "on_each_pair's_order": {"agree": 172, "disagree": 9, "too_close_to_tell": 9}, "mean_difference": 0.263, "mean_absolute_difference_as_percent_of_the_mean_size": 30.7, "mean_absolute_difference_in_changes_between_members_as_percent_of_their_mean_size": 27.3}, "B2GP-PLYP-D3(BJ) against ωB97M-V": {"on_each_member's_sign": {"agree": 18, "disagree": 2}, "on_each_pair's_order": {"agree": 172, "disagree": 8, "too_close_to_tell": 10}, "mean_difference": 0.358, "mean_absolute_difference_as_percent_of_the_mean_size": 37.1, "mean_absolute_difference_in_changes_between_members_as_percent_of_their_mean_size": 24.6}, "CCSD(T) against ωB97M-V": {"on_each_member's_sign": {"agree": 19, "disagree": 1}, "on_each_pair's_order": {"agree": 180, "disagree": 6, "too_close_to_tell": 4}, "mean_difference": 0.137, "mean_absolute_difference_as_percent_of_the_mean_size": 14.4, "mean_absolute_difference_in_changes_between_members_as_percent_of_their_mean_size": 13.4}}}, {"quantity": "the threshold at 0 K of dissociative ionisation, in eV", "methods_and_checks": ["A threshold is the least energy that an electron has to bring for the parts at rest, with no barrier or resonance calculated, and a negative one means that the step gives out energy. Single points in PySCF, in a triple-zeta basis with diffuse functions (quadruple zeta for CCSD(T)), on ωB97X-D3(BJ) structures, with a shared spin–orbit shift and, unless the value is vertical, zero-point energy. A member may never have been made. Each ion has the lowest form that any start reached. Other isomers weren't searched for, and may lie lower. The check that follows covers only the members that are marked as within it. On 16 measured thresholds of dissociative ionisation (of halomethanes, three hydrides and three carbonyls), ωB97M-V is off by a mean of 0.25 eV (2.1%), which passes the limit of 3% that was set beforehand, as do its trends."], "members": [{"member": "e⁻ + TiBr4 → TiBr3⁺ + Br + 2 e⁻", "ωB97M-V": 11.78, "PBE0-D3(BJ)": 11.84, "r²SCAN-D4": 11.9, "B2GP-PLYP-D3(BJ)": 11.84, "CCSD(T)": 11.85}, {"member": "e⁻ + ZrBr4 → ZrBr3⁺ + Br + 2 e⁻", "ωB97M-V": 11.81, "PBE0-D3(BJ)": 11.82, "r²SCAN-D4": 11.87, "B2GP-PLYP-D3(BJ)": 11.92, "CCSD(T)": 11.89}, {"member": "e⁻ + HfBr4 → HfBr3⁺ + Br + 2 e⁻", "ωB97M-V": 12.05, "PBE0-D3(BJ)": 12.05, "r²SCAN-D4": 12.14, "B2GP-PLYP-D3(BJ)": 12.13, "CCSD(T)": 12.1}, {"member": "e⁻ + VBr4 → VBr3⁺ + Br + 2 e⁻", "ωB97M-V": 11.31, "PBE0-D3(BJ)": 11.36, "r²SCAN-D4": 11.39, "B2GP-PLYP-D3(BJ)": 11.32, "CCSD(T)": 11.29}, {"member": "e⁻ + NbBr4 → NbBr3⁺ + Br + 2 e⁻", "ωB97M-V": 11.23, "PBE0-D3(BJ)": 11.27, "r²SCAN-D4": 11.25, "B2GP-PLYP-D3(BJ)": 11.25, "CCSD(T)": 11.19}, {"member": "e⁻ + CrBr4 → CrBr3⁺ + Br + 2 e⁻", "note": "The methods disagree on the spin of CrBr3⁺: the singlet is lower in B2GP-PLYP-D3(BJ), by up to 0.56 eV. The relaxed CrBr3⁺ is taken as the triplet in every method. The double hybrid lies 0.74 eV outside the other functionals' range for this value. Either side may be wrong, as where one determinant describes a species badly. Its own record has more doubts.", "ωB97M-V": 11.62, "PBE0-D3(BJ)": 11.6, "r²SCAN-D4": 11.69, "B2GP-PLYP-D3(BJ)": 12.43, "CCSD(T)": 11.64}, {"member": "e⁻ + MoBr4 → MoBr3⁺ + Br + 2 e⁻", "ωB97M-V": 11.48, "PBE0-D3(BJ)": 11.53, "r²SCAN-D4": 11.56, "B2GP-PLYP-D3(BJ)": 11.51, "CCSD(T)": 11.45}, {"member": "e⁻ + WBr4 → WBr3⁺ + Br + 2 e⁻", "note": "The singlet of WBr3⁺ lies too close to its triplet to be sure of its spin.", "ωB97M-V": 11.24, "PBE0-D3(BJ)": 11.26, "r²SCAN-D4": 11.28, "B2GP-PLYP-D3(BJ)": 11.28, "CCSD(T)": 11.17}, {"member": "e⁻ + ReBr4 → ReBr3⁺ + Br + 2 e⁻", "ωB97M-V": 10.66, "PBE0-D3(BJ)": 10.68, "r²SCAN-D4": 10.71, "B2GP-PLYP-D3(BJ)": 10.72, "CCSD(T)": 10.62}, {"member": "e⁻ + RuBr4 → RuBr3⁺ + Br + 2 e⁻", "note": "The methods disagree on the spin of RuBr3⁺: the quintet is lower in PBE0-D3(BJ), by up to 0.02 eV. The relaxed RuBr3⁺ is taken as the triplet in every method.", "ωB97M-V": 11.18, "PBE0-D3(BJ)": 11.12, "r²SCAN-D4": 11.09, "B2GP-PLYP-D3(BJ)": 11.26, "CCSD(T)": 11.13}, {"member": "e⁻ + OsBr4 → OsBr3⁺ + Br + 2 e⁻", "note": "The methods disagree on the spin of OsBr4: the quintet is lower in PBE0-D3(BJ) and r²SCAN-D4, by up to 0.02 eV. The relaxed OsBr4 is taken as the singlet in every method.", "ωB97M-V": 10.97, "PBE0-D3(BJ)": 11.01, "r²SCAN-D4": 10.95, "B2GP-PLYP-D3(BJ)": 11.03, "CCSD(T)": 10.93}, {"member": "e⁻ + RhBr4 → RhBr3⁺ + Br + 2 e⁻", "note": "The methods disagree on the spin of RhBr3⁺: the doublet is lower in ωB97M-V, by up to 0.06 eV. The relaxed RhBr3⁺ is taken as the quartet in every method.", "ωB97M-V": 11.11, "PBE0-D3(BJ)": 10.99, "r²SCAN-D4": 10.95, "B2GP-PLYP-D3(BJ)": 10.96, "CCSD(T)": 11.04}, {"member": "e⁻ + IrBr4 → IrBr3⁺ + Br + 2 e⁻", "note": "The methods disagree on the spin of IrBr4: the quartet is lower in r²SCAN-D4, by up to 0.08 eV. The relaxed IrBr4 is taken as the doublet in every method. The methods disagree on the spin of IrBr3⁺: the doublet is lower in B2GP-PLYP-D3(BJ), by up to 0.03 eV. The relaxed IrBr3⁺ is taken as the quartet in every method.", "ωB97M-V": 10.95, "PBE0-D3(BJ)": 10.93, "r²SCAN-D4": 10.89, "B2GP-PLYP-D3(BJ)": 10.93, "CCSD(T)": 10.89}, {"member": "e⁻ + PtBr4 → PtBr3⁺ + Br + 2 e⁻", "note": "The singlet of PtBr4 lies too close to its triplet to be sure of its spin.", "ωB97M-V": 11.02, "PBE0-D3(BJ)": 11.32, "r²SCAN-D4": 11.44, "B2GP-PLYP-D3(BJ)": 11.25, "CCSD(T)": 11.06}, {"member": "e⁻ + SiBr4 → SiBr3⁺ + Br + 2 e⁻", "ωB97M-V": 11.29, "PBE0-D3(BJ)": 11.36, "r²SCAN-D4": 11.36, "B2GP-PLYP-D3(BJ)": 11.28, "CCSD(T)": 11.32}, {"member": "e⁻ + GeBr4 → GeBr3⁺ + Br + 2 e⁻", "ωB97M-V": 11.1, "PBE0-D3(BJ)": 11.16, "r²SCAN-D4": 11.19, "B2GP-PLYP-D3(BJ)": 11.13, "CCSD(T)": 11.15}, {"member": "e⁻ + SnBr4 → SnBr3⁺ + Br + 2 e⁻", "ωB97M-V": 11.14, "PBE0-D3(BJ)": 11.17, "r²SCAN-D4": 11.22, "B2GP-PLYP-D3(BJ)": 11.15, "CCSD(T)": 11.19}, {"member": "e⁻ + SeBr4 → SeBr3⁺ + Br + 2 e⁻", "ωB97M-V": 8.93, "PBE0-D3(BJ)": 9.21, "r²SCAN-D4": 9.34, "B2GP-PLYP-D3(BJ)": 9.11, "CCSD(T)": 9.04}, {"member": "e⁻ + TeBr4 → TeBr3⁺ + Br + 2 e⁻", "ωB97M-V": 9.27, "PBE0-D3(BJ)": 9.47, "r²SCAN-D4": 9.55, "B2GP-PLYP-D3(BJ)": 9.38, "CCSD(T)": 9.31}], "agreement": {"margin": 0.05, "all methods": {"on_each_member's_sign": {"agree": 19, "disagree": 0}, "on_each_pair's_order": {"agree": 138, "disagree": 13, "too_close_to_tell": 20}}, "PBE0-D3(BJ) against ωB97M-V": {"on_each_member's_sign": {"agree": 19, "disagree": 0}, "on_each_pair's_order": {"agree": 150, "disagree": 5, "too_close_to_tell": 16}, "mean_difference": 0.0532, "mean_absolute_difference_as_percent_of_the_mean_size": 0.7, "mean_absolute_difference_in_changes_between_members_as_percent_of_their_mean_size": 14.2}, "r²SCAN-D4 against ωB97M-V": {"on_each_member's_sign": {"agree": 19, "disagree": 0}, "on_each_pair's_order": {"agree": 149, "disagree": 8, "too_close_to_tell": 14}, "mean_difference": 0.0858, "mean_absolute_difference_as_percent_of_the_mean_size": 1.1, "mean_absolute_difference_in_changes_between_members_as_percent_of_their_mean_size": 20.2}, "B2GP-PLYP-D3(BJ) against ωB97M-V": {"on_each_member's_sign": {"agree": 19, "disagree": 0}, "on_each_pair's_order": {"agree": 144, "disagree": 7, "too_close_to_tell": 20}, "mean_difference": 0.0916, "mean_absolute_difference_as_percent_of_the_mean_size": 1.0, "mean_absolute_difference_in_changes_between_members_as_percent_of_their_mean_size": 20.9}, "CCSD(T) against ωB97M-V": {"on_each_member's_sign": {"agree": 19, "disagree": 0}, "on_each_pair's_order": {"agree": 153, "disagree": 0, "too_close_to_tell": 18}, "mean_difference": 0.00632, "mean_absolute_difference_as_percent_of_the_mean_size": 0.5, "mean_absolute_difference_in_changes_between_members_as_percent_of_their_mean_size": 8.6}}}, {"quantity": "the threshold at 0 K of dissociative attachment, with the electron on what remains, in eV", "methods_and_checks": ["A threshold is the least energy that an electron has to bring for the parts at rest, with no barrier or resonance calculated, and a negative one means that the step gives out energy. Single points in PySCF, in a triple-zeta basis with diffuse functions (quadruple zeta for CCSD(T)), on ωB97X-D3(BJ) structures, with a shared spin–orbit shift and, unless the value is vertical, zero-point energy. A member may never have been made. Each ion has the lowest form that any start reached. Other isomers weren't searched for, and may lie lower. Thresholds of attachment aren't checked against measurements."], "members": [{"member": "e⁻ + TiBr4 → TiBr3⁻ + Br", "note": "ωB97M-V is 0.76 eV from CCSD(T) for this value, so the main value is unsure. CCSD(T) is unsure, since its triples move it by 1.19 eV for this value.", "ωB97M-V": 0.39, "PBE0-D3(BJ)": 0.9, "r²SCAN-D4": 1.49, "B2GP-PLYP-D3(BJ)": 1.36, "CCSD(T)": 1.15}, {"member": "e⁻ + ZrBr4 → ZrBr3⁻ + Br", "note": "The singlet of ZrBr3⁻ lies too close to its triplet to be sure of its spin.", "ωB97M-V": 2.51, "PBE0-D3(BJ)": 2.68, "r²SCAN-D4": 2.8, "B2GP-PLYP-D3(BJ)": 2.92, "CCSD(T)": 2.71}, {"member": "e⁻ + HfBr4 → HfBr3⁻ + Br", "ωB97M-V": 3.05, "PBE0-D3(BJ)": 3.28, "r²SCAN-D4": 3.36, "B2GP-PLYP-D3(BJ)": 3.27, "CCSD(T)": 3.0}, {"member": "e⁻ + VBr4 → VBr3⁻ + Br", "note": "ωB97M-V is 0.80 eV from CCSD(T) for this value, so the main value is unsure. CCSD(T) is unsure, since its triples move it by 1.47 eV for this value.", "ωB97M-V": -1.23, "PBE0-D3(BJ)": -0.66, "r²SCAN-D4": 0.04, "B2GP-PLYP-D3(BJ)": -0.14, "CCSD(T)": -0.43}, {"member": "e⁻ + NbBr4 → NbBr3⁻ + Br", "ωB97M-V": 0.94, "PBE0-D3(BJ)": 1.23, "r²SCAN-D4": 1.46, "B2GP-PLYP-D3(BJ)": 1.46, "CCSD(T)": 1.15}, {"member": "e⁻ + CrBr4 → CrBr3⁻ + Br", "note": "ωB97M-V is 0.62 eV from CCSD(T) for this value, so the main value is unsure. CCSD(T) is unsure, since its triples move it by 1.42 eV for this value. Its own record has more doubts.", "ωB97M-V": -2.45, "PBE0-D3(BJ)": -1.9, "r²SCAN-D4": -1.02, "B2GP-PLYP-D3(BJ)": -1.48, "CCSD(T)": -1.83}, {"member": "e⁻ + MoBr4 → MoBr3⁻ + Br", "note": "CCSD(T) is unsure, since its triples move it by 0.67 eV for this value.", "ωB97M-V": -0.14, "PBE0-D3(BJ)": 0.26, "r²SCAN-D4": 0.59, "B2GP-PLYP-D3(BJ)": 0.48, "CCSD(T)": 0.07}, {"member": "e⁻ + WBr4 → WBr3⁻ + Br", "ωB97M-V": 1.03, "PBE0-D3(BJ)": 1.29, "r²SCAN-D4": 1.53, "B2GP-PLYP-D3(BJ)": 1.51, "CCSD(T)": 1.09}, {"member": "e⁻ + ReBr4 → ReBr3⁻ + Br", "note": "CCSD(T) is unsure, since its triples move it by 0.61 eV for this value.", "ωB97M-V": -0.16, "PBE0-D3(BJ)": 0.25, "r²SCAN-D4": 0.59, "B2GP-PLYP-D3(BJ)": 0.43, "CCSD(T)": -0.09}, {"member": "e⁻ + RuBr4 → RuBr3⁻ + Br", "note": "CCSD(T) is unsure, since its triples move it by 0.88 eV for this value.", "ωB97M-V": -2.07, "PBE0-D3(BJ)": -1.6, "r²SCAN-D4": -1.21, "B2GP-PLYP-D3(BJ)": -1.23, "CCSD(T)": -1.82}, {"member": "e⁻ + OsBr4 → OsBr3⁻ + Br", "note": "The methods disagree on the spin of OsBr4: the quintet is lower in PBE0-D3(BJ) and r²SCAN-D4, by up to 0.02 eV. The relaxed OsBr4 is taken as the singlet in every method. CCSD(T) is unsure, since its triples move it by 0.60 eV for this value.", "ωB97M-V": -0.88, "PBE0-D3(BJ)": -0.36, "r²SCAN-D4": -0.07, "B2GP-PLYP-D3(BJ)": -0.16, "CCSD(T)": -0.69}, {"member": "e⁻ + RhBr4 → RhBr3⁻ + Br", "note": "ωB97M-V is 0.40 eV from CCSD(T) for this value, so the main value is unsure. CCSD(T) is unsure, since its triples move it by 0.82 eV for this value. Its own record has more doubts.", "ωB97M-V": -2.82, "PBE0-D3(BJ)": -2.29, "r²SCAN-D4": -1.8, "B2GP-PLYP-D3(BJ)": -1.94, "CCSD(T)": -2.42}, {"member": "e⁻ + IrBr4 → IrBr3⁻ + Br", "note": "The methods disagree on the spin of IrBr4: the quartet is lower in r²SCAN-D4, by up to 0.08 eV. The relaxed IrBr4 is taken as the doublet in every method. The quartet of IrBr3⁻ lies too close to its doublet to be sure of its spin.", "ωB97M-V": -1.89, "PBE0-D3(BJ)": -1.33, "r²SCAN-D4": -0.99, "B2GP-PLYP-D3(BJ)": -1.27, "CCSD(T)": -1.68}, {"member": "e⁻ + PtBr4 → PtBr3⁻ + Br", "note": "The singlet of PtBr4 lies too close to its triplet to be sure of its spin.", "ωB97M-V": -2.95, "PBE0-D3(BJ)": -2.23, "r²SCAN-D4": -1.78, "B2GP-PLYP-D3(BJ)": -2.23, "CCSD(T)": -2.71}, {"member": "e⁻ + SiBr4 → SiBr3⁻ + Br", "ωB97M-V": 0.54, "PBE0-D3(BJ)": 0.69, "r²SCAN-D4": 0.75, "B2GP-PLYP-D3(BJ)": 0.67, "CCSD(T)": 0.62}, {"member": "e⁻ + GeBr4 → GeBr3⁻ + Br", "ωB97M-V": -0.89, "PBE0-D3(BJ)": -0.71, "r²SCAN-D4": -0.72, "B2GP-PLYP-D3(BJ)": -0.73, "CCSD(T)": -0.78}, {"member": "e⁻ + SnBr4 → SnBr3⁻ + Br", "ωB97M-V": -1.13, "PBE0-D3(BJ)": -1.01, "r²SCAN-D4": -1.01, "B2GP-PLYP-D3(BJ)": -1.11, "CCSD(T)": -1.1}, {"member": "e⁻ + SeBr4 → SeBr3⁻ + Br", "ωB97M-V": -2.85, "PBE0-D3(BJ)": -2.51, "r²SCAN-D4": -2.44, "B2GP-PLYP-D3(BJ)": -2.66, "CCSD(T)": -2.77}, {"member": "e⁻ + TeBr4 → TeBr3⁻ + Br", "ωB97M-V": -2.13, "PBE0-D3(BJ)": -1.82, "r²SCAN-D4": -1.74, "B2GP-PLYP-D3(BJ)": -1.95, "CCSD(T)": -2.04}], "agreement": {"margin": 0.05, "all methods": {"on_each_member's_sign": {"agree": 16, "disagree": 2, "too_close_to_tell": 1}, "on_each_pair's_order": {"agree": 151, "disagree": 10, "too_close_to_tell": 10}}, "PBE0-D3(BJ) against ωB97M-V": {"on_each_member's_sign": {"agree": 17, "disagree": 2}, "on_each_pair's_order": {"agree": 163, "disagree": 4, "too_close_to_tell": 4}, "mean_difference": 0.384, "mean_absolute_difference_as_percent_of_the_mean_size": 24.3, "mean_absolute_difference_in_changes_between_members_as_percent_of_their_mean_size": 9.9}, "r²SCAN-D4 against ωB97M-V": {"on_each_member's_sign": {"agree": 16, "disagree": 2, "too_close_to_tell": 1}, "on_each_pair's_order": {"agree": 154, "disagree": 7, "too_close_to_tell": 10}, "mean_difference": 0.682, "mean_absolute_difference_as_percent_of_the_mean_size": 43.1, "mean_absolute_difference_in_changes_between_members_as_percent_of_their_mean_size": 22.8}, "B2GP-PLYP-D3(BJ) against ωB97M-V": {"on_each_member's_sign": {"agree": 17, "disagree": 2}, "on_each_pair's_order": {"agree": 159, "disagree": 5, "too_close_to_tell": 7}, "mean_difference": 0.544, "mean_absolute_difference_as_percent_of_the_mean_size": 34.4, "mean_absolute_difference_in_changes_between_members_as_percent_of_their_mean_size": 18.7}, "CCSD(T) against ωB97M-V": {"on_each_member's_sign": {"agree": 18, "disagree": 1}, "on_each_pair's_order": {"agree": 158, "disagree": 8, "too_close_to_tell": 5}, "mean_difference": 0.24, "mean_absolute_difference_as_percent_of_the_mean_size": 15.5, "mean_absolute_difference_in_changes_between_members_as_percent_of_their_mean_size": 12.3}}}]}